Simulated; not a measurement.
{"formula": "BaLa4Au5", "space_group": "P4/mmm", "property": "plasma frequency and Fermi velocity", "method": {"name": "r²SCAN", "program": "The DFT code and BoltzTraP2 26.3.1", "known_error": "In our tests on 28 metals, its plasma frequencies missed the measured ones by 13% in the median and were mostly too high, most of all in the magnets Fe and FeSn, at 1.7 and 2.6 times the measured."}, "notes": ["BoltzTraP2 interpolated the bands from 1296 irreducible k-points. The sums over the Fermi surface are at 300 K, without spin–orbit coupling. The plasma frequency is Drude's, unscreened. All electrons are taken to have one mean free path λ, which isn't calculated. Correlations that make electrons heavier are left out."], "structure": {"cell": {"a": 3.813, "c": 19.122}, "sites": [["Ba", "1a", 0, 0, 0], ["La", "2g", 0, 0, 0.2061], ["La", "2g", 0, 0, 0.4022], ["Au", "1d", 0.5, 0.5, 0.5], ["Au", "2h", 0.5, 0.5, 0.1193], ["Au", "2h", 0.5, 0.5, 0.3039]], "relaxed_in": "r²SCAN", "starting_structure": "a calculated one from the Alexandria database"}, "values": {"plasma_frequency_eV": 4.29, "rms_fermi_velocity_1e5_m_per_s": 5.08, "resistivity_times_mean_free_path_1e-16_ohm_m2": 14.4, "lowest_plasma_frequency_eV": 3.32, "highest_plasma_frequency_eV": 4.7, "resistivity_times_mean_free_path_along_best_axis_1e-16_ohm_m2": 12.0, "resistivity_times_mean_free_path_along_worst_axis_1e-16_ohm_m2": 24.0}, "ground_state": {"method": "r²SCAN", "program": "dft", "energy_above_hull_meV_per_atom": 56, "magnetic_order": "none"}, "notes_on_the_results": {"notes": ["The plasma frequency is 4.70 eV in the ab plane and 3.32 along c, with a root mean square of 4.29. On their own k-mesh, these sums have 0.76 states per eV and atom at the Fermi level.", "The resistivity times λ is 12.0 × 10⁻¹⁶ Ω m² in the ab plane and 24.0 along c, with a harmonic mean of 14.4."]}, "run_times": {"this_property": ["r²SCAN single point with band energies (10 atoms, 162 k-points, bands at 44 k-points): 25 s on 4 vCPUs (AMD EPYC).", "r²SCAN single point with band energies, 9 runs (10 atoms, 162 k-points): from 17 s (bands at 98 k-points) to 46 s (bands at 648 k-points) on 16 vCPUs (AMD EPYC), summing to 5.2 min.", "BoltzTraP2, band interpolation and Boltzmann transport, 5 runs (10 atoms, 11 bands): from 5 s (210 irreducible k-points) to 20 s (1,296 irreducible k-points) on 4 vCPUs (AMD EPYC), summing to 45 s.", "Together these used 87 vCPU-minutes."]}}